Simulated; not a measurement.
{"formula": "Ru2HfGa", "space_group": "P4/mmm", "property": "plasma frequency and Fermi velocity", "method": {"name": "r²SCAN", "program": "The DFT code and BoltzTraP2 26.3.1", "known_error": "In our tests on 28 metals, its plasma frequencies missed the measured ones by 13% in the median and were mostly too high, most of all in the magnets Fe and FeSn, at 1.7 and 2.6 times the measured."}, "notes": ["BoltzTraP2 interpolated the bands from 312 irreducible k-points. The sums over the Fermi surface are at 300 K, without spin–orbit coupling. The plasma frequency is Drude's, unscreened. All electrons are taken to have one mean free path λ, which isn't calculated. Correlations that make electrons heavier are left out."], "values": {"plasma_frequency_eV": 4.79, "rms_fermi_velocity_1e5_m_per_s": 5.42, "resistivity_times_mean_free_path_1e-16_ohm_m2": 12.6, "lowest_plasma_frequency_eV": 4.45, "highest_plasma_frequency_eV": 4.95, "resistivity_times_mean_free_path_along_best_axis_1e-16_ohm_m2": 12.1, "resistivity_times_mean_free_path_along_worst_axis_1e-16_ohm_m2": 12.8}, "structure": {"cell": {"a": 3.16, "c": 6.084}, "sites": [["Ru", "2g", 0, 0, 0.266], ["Hf", "1c", 0.5, 0.5, 0], ["Ga", "1d", 0.5, 0.5, 0.5]], "relaxed_in": "r²SCAN", "starting_structure": "a calculated one from the Open Quantum Materials Database"}, "ground_state": {"method": "r²SCAN", "program": "dft", "energy_above_hull_meV_per_atom": 16, "magnetic_order": "none"}, "notes_on_the_results": {"notes": ["The plasma frequency is 4.95 eV in the ab plane and 4.45 along c, with a root mean square of 4.79. On their own k-mesh, these sums have 0.45 states per eV and atom at the Fermi level.", "The resistivity times λ is 12.8 × 10⁻¹⁶ Ω m² in the ab plane and 12.1 along c, with a harmonic mean of 12.6."]}, "run_times": {"this_property": ["r²SCAN single point with band energies, 3 runs (4 atoms, 810 k-points): from 8 s (bands at 126 k-points) to 15 s (bands at 320 k-points) on 4 vCPUs (Intel Xeon), summing to 31 s.", "BoltzTraP2, band interpolation and Boltzmann transport, 2 runs (4 atoms, 5 bands): 12 s (126 irreducible k-points) and 12 s (312 irreducible k-points) on 4 vCPUs.", "Together these used 3.7 vCPU-minutes."]}}